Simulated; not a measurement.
{"subject": "Diffusion of one In adatom on Hf(0001)", "series": ["Adatoms on Hf(0001), in which the adatom changes", "In adatoms on metals' close-packed faces, in which the substrate's metal changes"], "substrate": "The cell has Hf₆₄ and one adatom, in 12.64 × 12.64 Å at 60°, and is 22.8 Å high. It was cut from the hcp crystal (a = 3.160 Å in PBEsol, and r²SCAN+rVV10's c/a of 1.577), with close-packed rows along x, and its lowest 32 atoms are held. The clean slab was relaxed in each semilocal method, also from one random shake, which found nothing lower by over 0.02 eV. No other reconstruction was tried, whatever the real face does.", "method": {"PBEsol": "Plane-wave PAW in the DFT code, with a cutoff of 420 eV (the middle of a smooth one), 3 × 3 k-points centred on Γ, Gaussian smearing of 0.15 eV extrapolated to zero, and a dipole correction. Sites and saddles were run without spin, unless a test of each found a lower magnetic state. Each site and saddle is converged to 0.03 eV/Å on DFT's own forces, and each saddle's DFT curvature along its path is negative or nearly zero, unless a doubt says otherwise. Forces had an SCF tolerance of 1e-6 eV an atom, which is looser than the default. Each energy had the default, and the program's search for lower electronic states. In a magnetic slab that search keeps the order of the slab's moments.", "r²SCAN+rVV10": "Converged in the same way at its own lattice constant (+0.8%), with a cutoff of 450 eV. Its points began at PBEsol's, and it had no search of its own for other sites or paths.", "RPBE": "Converged in the same way at its own lattice constant (+2.3%), with a cutoff of 420 eV. Its points began at PBEsol's, and it had no search of its own for other sites or paths.", "search": "The learned potential PET-MAD-S v1.6.0 and then PET-OMAD-S v1.0.0, corrected to this case's 14 PBEsol points, proposed the structures. From 6 unlike places it found 2 sites and traced 2 paths between sites, and 5 exchanges with one surface atom, of which DFT followed the lowest if it came within about 0.6 eV of the hops. Every energy here is DFT's, but which sites a saddle joins, and the stability of each point in other directions, rest on that corrected potential. An exchange that DFT didn't follow can still end far below the adatom's lowest site.", "left_out": "The energies have no zero-point or thermal part, and no spin–orbit coupling. The cell is neutral, and the surface has no defects but those named."}, "known_errors": ["Against 87 measured barriers on flat faces, mostly of metals, r²SCAN+rVV10's median error is 26% (0.08 eV), more often too high than too low, which misses our mark of 20%. Between cases that share an adatom or a substrate and differ by over 0.1 eV, it has the right order in 169 of 186 pairs, with a mean error of 47% of the mean difference. The measurements have errors too, and those of different laboratories sometimes differ severalfold. On the 67 that all three have, the median errors are 25% in r²SCAN+rVV10, 26% in PBEsol and 19% in RPBE.", "Against 26 measured adsorption energies of metal atoms, nearly all on metals, r²SCAN+rVV10's median error is 26% (0.53 eV; always guessing the measured median gives 15%), and it binds too strongly in 21. That misses our mark of 10%.", "A harder search from other starts, begun on another potential, was made for 24 random cases of this sort. It changed none of 31 barriers by over 0.03 eV, and 2 more had a value in only one of the searches. Rearranged structures are only met by chance, and it met one over 0.1 eV below the usual search's lowest in 1 of those cases. In one its lowest site was 1.6 eV (20%) higher.", "In 15 random cases on flat metals, two more layers with a finer k-mesh and more vacuum changed barriers by a mean of 0.01 eV (2% of their mean size) and at most 0.03 eV, and adsorption energies by a mean of 0.04 eV (1% or less of their mean size) and at most 0.14 eV. In 1 case the larger cell gave no barrier. In one more the two cells' lowest sites were unlike structures, 2.8 eV apart.", "In 11 random cases on flat metals, a wider cell changed barriers by a mean of 0.01 eV (3% of their mean size) and at most 0.07 eV, and adsorption energies by a mean of 0.04 eV (1% of their mean size) and at most 0.11 eV. In one more the two cells' lowest sites were unlike structures, 1.1 eV apart."], "meanings": "An adsorption energy is from the clean slab and the free atom, and is negative where the atom binds. A barrier for hopping is the highest saddle on the lowest route that was found from the adatom's lowest site to a copy of it, less that site's energy. A structure counts as rearranged, and not as a site, if an atom of the slab has left its place, or if the adatom lies over 2 Å below where it would touch the slab from above (by covalent radii).", "doubts": ["Some of these results are doubtful; see the notes after them."], "energies_eV": {"barrier for hopping, in the easiest direction": {"PBEsol": 0.14, "r²SCAN+rVV10": 0.18, "RPBE": 0.109}, "adsorption energy": {"PBEsol": -3.214, "r²SCAN+rVV10": -3.311, "RPBE": -2.519}}, "agreement_between_methods": ["The barrier for hopping spans 0.071 eV among these 3 methods, or 50% of their mean size.", "The adsorption energy spans 0.792 eV among these 3 methods, or 26% of their mean size.", "They agree on the sign of each energy that more than one of them gives."], "rates_per_second": {"about": "At 25, 100, 250 and 400 °C, for crossing one copy of that saddle from the site that its barrier counts from, by transition-state theory with no tunnelling or recrossing. Every method takes PBEsol's prefactors, which treat the adatom alone, on a held slab, as a quantum harmonic oscillator. The prefactors haven't been checked against measurements, and an error of 0.1 eV in a barrier changes a rate 49-fold at 25 °C and 5.6-fold at 400 °C.", "hopping, in the easiest direction": {"prefactor": "2.0e12, 2.0e12, 2.0e12, 2.0e12 (from vibrations of 1.6, 1.6 and 3.2 THz at the site, and 1.3 and 3.1 THz across the saddle)", "note": "The barrier is under 3 kT from 250 °C in RPBE, and from 400 °C in PBEsol. The motion is then no longer by separate hops, and the rate is only a scale.", "PBEsol": "8.5e9, 2.5e10, 8.8e10, 1.8e11", "r²SCAN+rVV10": "1.8e9, 7.3e9, 3.6e10, 8.8e10", "RPBE": "2.8e10, 6.6e10, 1.7e11, 3.0e11", "fastest_over_slowest": "16, 9.1, 4.8, 3.4"}}, "routes_in_PBEsol": {"barrier for hopping, in the easiest direction": "Routes of this height span the whole plane. On the corrected potential one of them has 2 moves, of 1.8 and 1.8 Å, and advances by (-1.6, -2.7) Å."}, "sites_and_saddles_in_PBEsol": {"lowest site": {"place": "an hcp hollow (above an atom of the second layer)", "nearest_neighbours_A": "1 Hf at 2.95, 2 Hf at 2.97", "height_over_the_clean_slab's_outermost_atom_A": 2.29, "most_displaced_atom_of_the_slab": "Hf, by 0.06 Å", "adatom's_Hirshfeld_moment_muB": 0.0, "change_in_the_work_function_eV": -0.09, "atoms_around_the_adatom_A": "In 0.00 0.00 0.00; Hf -1.56 -0.90 -2.33; Hf 1.63 -0.89 -2.32; Hf 0.03 1.86 -2.31; Hf 0.04 -3.63 -2.24; Hf -3.13 1.85 -2.24"}, "saddle of the hop": {"energy_over_the_lowest_site_eV": 0.14, "place": "0.4 Å from a bridge", "nearest_neighbours_A": "1 Hf at 2.93, 1 Hf at 2.94, 1 Hf at 3.23", "height_over_the_clean_slab's_outermost_atom_A": 2.36, "most_displaced_atom_of_the_slab": "Hf, by 0.09 Å", "adatom's_Hirshfeld_moment_muB": 0.0, "change_in_the_work_function_eV": -0.09, "adatom's_rough_share_of_the_motion_along_the_path": 0.96, "atoms_around_the_adatom_A": "In 0.00 0.00 0.00; Hf -1.55 0.44 -2.45; Hf 1.57 0.45 -2.44; Hf 0.01 -2.25 -2.32; Hf 0.01 3.13 -2.30; Hf -3.13 -2.30 -2.33; Hf 3.16 -2.30 -2.33"}, "other site 1": {"energy_over_the_lowest_site_eV": 0.136, "place": "an fcc hollow (above no atom of the second layer)", "nearest_neighbours_A": "1 Hf at 2.99, 1 Hf at 3.00, 1 Hf at 3.01", "height_over_the_clean_slab's_outermost_atom_A": 2.35, "most_displaced_atom_of_the_slab": "Hf, by 0.06 Å", "adatom's_Hirshfeld_moment_muB": 0.0, "change_in_the_work_function_eV": -0.08, "atoms_around_the_adatom_A": "In 0.00 0.00 0.00; Hf -1.56 0.88 -2.39; Hf 1.57 0.88 -2.39; Hf 0.01 -1.83 -2.39; Hf 0.01 3.60 -2.30; Hf -3.13 -1.84 -2.30; Hf 3.15 -1.84 -2.30"}}, "clean_surface": {"work_function_eV": {"PBEsol": 4.44, "r²SCAN+rVV10": 4.34, "RPBE": 4.19}, "top_layer's_d_band_centre_from_the_Fermi_level_eV": {"PBEsol": {"Hf": 1.63}}, "largest_Hirshfeld_moment_of_an_atom_muB": {"PBEsol": 0.0, "r²SCAN+rVV10": 0.88, "RPBE": 0.59}}, "free_atom": {"moment_muB": {"PBEsol": 1.0, "r²SCAN+rVV10": 1.0, "RPBE": 1.0}}, "notes_on_the_results": {"doubts": ["The clean slab is magnetic in r²SCAN+rVV10 (up to 0.88 μB on an atom) and RPBE (up to 0.59 μB on an atom), but not in PBEsol. That magnetism may be an error of the functional, which its values then carry."]}, "run_times": ["r²SCAN+rVV10 relaxation of a bulk metal in the DFT code (2 atoms): 16 s on 8 vCPUs (AMD EPYC).", "r²SCAN+rVV10 relaxation of a clean slab (64 atoms): 4,021 s on 16 vCPUs (AMD EPYC).", "PBEsol relaxation of a bulk metal in the DFT code (2 atoms): 10 s on 8 vCPUs (AMD EPYC).", "PBEsol relaxation of a clean slab, 2 runs (64 atoms): 178 to 655 s each on 16 vCPUs (AMD EPYC).", "search for sites and paths on the learned potential PET-MAD-S v1.6.0 (65 atoms): 276 s on 8 vCPUs (AMD EPYC).", "PBEsol single points that steer the search in the DFT code, 3 runs (65 atoms): 10 to 19 s each on one H100.", "search for sites and paths on the learned potential PET-OMAD-S v1.0.0, corrected to the DFT points so far, 3 runs (65 atoms): 74 to 347 s each on 8 vCPUs (AMD EPYC, Intel Xeon).", "PBEsol points that settle a minimum, and its search for lower states, in the DFT code, 2 runs (65 atoms): 47 to 54 s each on one H100.", "PBEsol points that settle a saddle, and its search for lower states, in the DFT code (65 atoms): 45 s on one H100.", "PBEsol single point of a clean slab, with the search for lower states, in the DFT code (64 atoms): 679 s on 16 vCPUs (AMD EPYC).", "PBEsol states of a free atom in the DFT code (1 atoms): 49 s on 8 vCPUs (AMD EPYC).", "PBEsol single points for the adatom's vibrations in the DFT code, 2 runs (65 atoms): 35 to 36 s each on one H100.", "r²SCAN+rVV10 single point of a clean slab, with the search for lower states, in the DFT code (64 atoms): 1,339 s on 16 vCPUs (AMD EPYC).", "r²SCAN+rVV10 states of a free atom in the DFT code (1 atoms): 169 s on 8 vCPUs (AMD EPYC).", "r²SCAN+rVV10 points that settle a minimum, and its search for lower states, in the DFT code, 2 runs (65 atoms): 69 to 78 s each on one H100.", "r²SCAN+rVV10 points that settle a saddle, and its search for lower states, in the DFT code (65 atoms): 99 s on one H100.", "RPBE relaxation of a bulk metal in the DFT code (2 atoms): 22 s on 8 vCPUs (AMD EPYC).", "RPBE relaxation of a clean slab, 2 runs (64 atoms): 407 to 859 s each on 16 vCPUs (AMD EPYC).", "RPBE single point of a clean slab, with the search for lower states, in the DFT code (64 atoms): 857 s on 16 vCPUs (AMD EPYC).", "RPBE states of a free atom in the DFT code (1 atoms): 86 s on 8 vCPUs (AMD EPYC).", "RPBE points that settle a minimum, and its search for lower states, in the DFT code, 2 runs (65 atoms): 55 to 64 s each on one H100.", "RPBE points that settle a saddle, and its search for lower states, in the DFT code (65 atoms): 68 s on one H100."]}